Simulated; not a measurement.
{"formula": "K4V2O3(SO4)4", "space_group": "P-1", "property": "electric field gradients and quadrupole couplings", "method": {"name": "r²SCAN", "program": "dft", "known_error": "In our tests on 74 crystals, 83 quadrupole couplings of various elements lay typically 10% from the measured ones, and within 25% four times in five, though small ones can be far off."}, "notes": ["The gradients are for atoms at rest. Vzz is the tensor's principal value of largest size. A coupling is the size of eQVzz/h, for the isotope's tabulated quadrupole moment Q (Stone, IAEA, INDC(NDS)-0833, 2021). A site's number counts its element's sites in the structure's order.", "The remaining notes are on the crystal's structure and ground state.", "In our tests on thirteen oxides of pentavalent V, the gap in r²SCAN was from 13% narrower than the measured one to 30% wider, and more often wider."], "caution": "Some of these results are doubtful; see the notes after them.", "structure": {"cell": {"a": 7.878, "b": 10.434, "c": 11.912, "alpha": 76.74, "beta": 74.94, "gamma": 71.21}, "sites": [["K", "2i", 0.0602, 0.1652, 0.0486], ["K", "2i", 0.2041, 0.6509, 0.5527], ["K", "2i", 0.2926, 0.4581, 0.1436], ["K", "2i", 0.401, 0.0308, 0.3417], ["V", "2i", 0.1184, 0.2232, 0.6941], ["V", "2i", 0.4573, 0.2831, 0.7969], ["S", "2i", 0.0764, 0.9984, 0.6501], ["S", "2i", 0.1949, 0.5239, 0.8622], ["S", "2i", 0.3003, 0.3168, 0.472], ["S", "2i", 0.4228, 0.8245, 0.0034], ["O", "2i", 0.0137, 0.1476, 0.5939], ["O", "2i", 0.0456, 0.5995, 0.8018], ["O", "2i", 0.0594, 0.7107, 0.2178], ["O", "2i", 0.0758, 0.0548, 0.2855], ["O", "2i", 0.1259, 0.3689, 0.5706], ["O", "2i", 0.1738, 0.022, 0.7374], ["O", "2i", 0.1726, 0.3947, 0.9371], ["O", "2i", 0.2052, 0.9157, 0.566], ["O", "2i", 0.2348, 0.9022, 0.0034], ["O", "2i", 0.233, 0.3233, 0.3678], ["O", "2i", 0.2493, 0.608, 0.9205], ["O", "2i", 0.2977, 0.2204, 0.7598], ["O", "2i", 0.3647, 0.472, 0.7615], ["O", "2i", 0.3772, 0.1744, 0.5259], ["O", "2i", 0.3717, 0.7462, 0.3069], ["O", "2i", 0.4137, 0.4064, 0.4584], ["O", "2i", 0.4382, 0.6824, 0.0782], ["O", "2i", 0.4601, 0.1857, 0.1117], ["O", "2i", 0.494, 0.1214, 0.9197]], "relaxed_in": "r²SCAN", "starting_structure": "a calculated one from the Materials Project"}, "values": {"sites": {"K1": {"Vzz_1e21_V_per_m2": -1.56, "asymmetry": 0.17, "isotope": "39K", "quadrupole_coupling_size_MHz": 2.27, "highest_NQR_line_MHz": 1.14}, "K2": {"Vzz_1e21_V_per_m2": -0.92, "asymmetry": 1.0, "isotope": "39K", "quadrupole_coupling_size_MHz": 1.34, "highest_NQR_line_MHz": 0.775}, "K3": {"Vzz_1e21_V_per_m2": -1.86, "asymmetry": 0.4, "isotope": "39K", "quadrupole_coupling_size_MHz": 2.7, "highest_NQR_line_MHz": 1.39}, "K4": {"Vzz_1e21_V_per_m2": -1.27, "asymmetry": 0.56, "isotope": "39K", "quadrupole_coupling_size_MHz": 1.86, "highest_NQR_line_MHz": 0.976}, "V1": {"Vzz_1e21_V_per_m2": -2.43, "asymmetry": 0.91, "Vzz_axis": "at 48° to its shortest bond (to O)", "isotope": "51V", "quadrupole_coupling_size_MHz": 3.06, "highest_NQR_line_MHz": 0.597}, "V2": {"Vzz_1e21_V_per_m2": -2.29, "asymmetry": 0.75, "Vzz_axis": "at 63° to its shortest bond (to O)", "isotope": "51V", "quadrupole_coupling_size_MHz": 2.88, "highest_NQR_line_MHz": 0.581}, "S1": {"Vzz_1e21_V_per_m2": -4.08, "asymmetry": 0.93, "isotope": "33S", "quadrupole_coupling_size_MHz": 6.84, "highest_NQR_line_MHz": 3.88}, "S2": {"Vzz_1e21_V_per_m2": 5.96, "asymmetry": 0.23, "isotope": "33S", "quadrupole_coupling_size_MHz": 10.0, "highest_NQR_line_MHz": 5.04}, "S3": {"Vzz_1e21_V_per_m2": 6.11, "asymmetry": 0.32, "isotope": "33S", "quadrupole_coupling_size_MHz": 10.2, "highest_NQR_line_MHz": 5.21}, "S4": {"Vzz_1e21_V_per_m2": -4.21, "asymmetry": 0.89, "isotope": "33S", "quadrupole_coupling_size_MHz": 7.07, "highest_NQR_line_MHz": 3.98}, "O1": {"Vzz_1e21_V_per_m2": 12.2, "asymmetry": 0.69, "isotope": "17O", "quadrupole_coupling_size_MHz": 7.56, "highest_NQR_line_MHz": 2.11}, "O2": {"Vzz_1e21_V_per_m2": 12.3, "asymmetry": 0.22, "isotope": "17O", "quadrupole_coupling_size_MHz": 7.59, "highest_NQR_line_MHz": 2.26}, "O3": {"Vzz_1e21_V_per_m2": 2.09, "asymmetry": 0.84, "isotope": "17O", "quadrupole_coupling_size_MHz": 1.3, "highest_NQR_line_MHz": 0.352}, "O4": {"Vzz_1e21_V_per_m2": 12.4, "asymmetry": 0.29, "isotope": "17O", "quadrupole_coupling_size_MHz": 7.67, "highest_NQR_line_MHz": 2.26}, "O5": {"Vzz_1e21_V_per_m2": 11.2, "asymmetry": 0.29, "isotope": "17O", "quadrupole_coupling_size_MHz": 6.94, "highest_NQR_line_MHz": 2.05}, "O6": {"Vzz_1e21_V_per_m2": 11.8, "asymmetry": 0.67, "isotope": "17O", "quadrupole_coupling_size_MHz": 7.29, "highest_NQR_line_MHz": 2.04}, "O7": {"Vzz_1e21_V_per_m2": 12.9, "asymmetry": 0.26, "isotope": "17O", "quadrupole_coupling_size_MHz": 7.98, "highest_NQR_line_MHz": 2.36}, "O8": {"Vzz_1e21_V_per_m2": 12.2, "asymmetry": 0.27, "isotope": "17O", "quadrupole_coupling_size_MHz": 7.58, "highest_NQR_line_MHz": 2.24}, "O9": {"Vzz_1e21_V_per_m2": 12.5, "asymmetry": 0.29, "isotope": "17O", "quadrupole_coupling_size_MHz": 7.74, "highest_NQR_line_MHz": 2.29}, "O10": {"Vzz_1e21_V_per_m2": 12.4, "asymmetry": 0.25, "isotope": "17O", "quadrupole_coupling_size_MHz": 7.66, "highest_NQR_line_MHz": 2.27}, "O11": {"Vzz_1e21_V_per_m2": 12.5, "asymmetry": 0.21, "isotope": "17O", "quadrupole_coupling_size_MHz": 7.72, "highest_NQR_line_MHz": 2.29}, "O12": {"Vzz_1e21_V_per_m2": -6.32, "asymmetry": 0.43, "isotope": "17O", "quadrupole_coupling_size_MHz": 3.91, "highest_NQR_line_MHz": 1.13}, "O13": {"Vzz_1e21_V_per_m2": 11.1, "asymmetry": 0.27, "isotope": "17O", "quadrupole_coupling_size_MHz": 6.89, "highest_NQR_line_MHz": 2.04}, "O14": {"Vzz_1e21_V_per_m2": 12.9, "asymmetry": 0.35, "isotope": "17O", "quadrupole_coupling_size_MHz": 7.95, "highest_NQR_line_MHz": 2.33}, "O15": {"Vzz_1e21_V_per_m2": 1.9, "asymmetry": 0.87, "isotope": "17O", "quadrupole_coupling_size_MHz": 1.18, "highest_NQR_line_MHz": 0.318}, "O16": {"Vzz_1e21_V_per_m2": 12.1, "asymmetry": 0.26, "isotope": "17O", "quadrupole_coupling_size_MHz": 7.51, "highest_NQR_line_MHz": 2.22}, "O17": {"Vzz_1e21_V_per_m2": 12.3, "asymmetry": 0.67, "isotope": "17O", "quadrupole_coupling_size_MHz": 7.59, "highest_NQR_line_MHz": 2.12}, "O18": {"Vzz_1e21_V_per_m2": 12.5, "asymmetry": 0.25, "isotope": "17O", "quadrupole_coupling_size_MHz": 7.76, "highest_NQR_line_MHz": 2.3}, "O19": {"Vzz_1e21_V_per_m2": 12.0, "asymmetry": 0.61, "isotope": "17O", "quadrupole_coupling_size_MHz": 7.43, "highest_NQR_line_MHz": 2.1}}}, "ground_state": {"method": "r²SCAN", "program": "dft", "energy_above_hull_meV_per_atom": 0, "magnetic_order": "none"}, "notes_on_the_results": {"notes": ["By Löwdin's projections, V1's d orbitals hold 3.23 electrons, and dxy + dx²−y² − (dxz + dyz)/2 − dz² is −0.05, with z along the axis of Vzz; V2's d orbitals hold 3.23 electrons, and dxy + dx²−y² − (dxz + dyz)/2 − dz² is +0.06, with z along the axis of Vzz. These counts move charge from anions to cations, so they compare only between sites with like neighbours, and to about 0.03 electron. A positive imbalance makes Vzz more positive, but uneven p orbitals, which aren't counted, often outweigh it.", "Where the asymmetry is near 1, Vzz's sign and axis say little."]}, "run_times": {"this_property": ["r²SCAN single point with electric field gradients (58 atoms, 48 k-points): 48 s on 16 vCPUs (AMD EPYC).", "r²SCAN single point (58 atoms, 48 k-points): 68 s on 16 vCPUs (AMD EPYC).", "Together these used 31 vCPU-minutes."]}}